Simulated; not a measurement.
{"formula": "Ti3FePd2Al3", "space_group": "P-62m", "property": "magnetic ordering temperature, exchange couplings and magnons", "method": {"name": "r²SCAN linear response, with a classical Monte Carlo", "program": "The DFT code and UppASD 6.0.2"}, "notes": ["The spins are turned slightly, with all the electrons free to relax, and the energy is mapped on E = −Σ J e·e over pairs of unit vectors, so a positive J favours parallel spins.", "The Curie–Weiss temperature is much rougher than an ordering temperature, and can have the wrong sign where couplings compete.", "A coupling's neighbours are the number of such pairs that an atom of its first site has, on average.", "The remaining notes are on the crystal's structure and ground state.", "r²SCAN puts the magnetic metals Cr, Fe and Co too low in energy beside many of their compounds, so one that has been made can seem unstable, most of all where that element is among its competing phases.", "r²SCAN can give a metal moments that are too large, or that the real one lacks, and can choose the wrong order."], "caution": "Some of these results are doubtful; see the notes after them.", "structure": {"cell": {"a": 7.313, "c": 2.914}, "sites": [["Ti", "3f", 0.2598, 0, 0], ["Fe", "1b", 0, 0, 0.5], ["Pd", "2c", "1/3", "2/3", 0], ["Al", "3g", 0.6169, 0, 0.5]], "relaxed_in": "r²SCAN", "starting_structure": "a calculated one from the Alexandria database"}, "values": {"curie_temperature_K": 342, "mean_field_temperature_K": 452, "curie_weiss_temperature_K": 452, "model_keeps_the_order": true, "magnon_bandwidth_meV": 364, "mean_spins_by_hirshfeld_partitioning_μB": {"Fe": 0.95}, "chief_couplings": [{"pair": "Fe–Fe", "distance_Å": 2.91, "neighbours": 2, "J_meV": 30.8}, {"pair": "Fe–Fe", "distance_Å": 5.83, "neighbours": 2, "J_meV": 5.9}, {"pair": "Fe–Fe", "distance_Å": 7.31, "neighbours": 6, "J_meV": 1.1}, {"pair": "Fe–Fe", "distance_Å": 7.87, "neighbours": 12, "J_meV": 1.1}, {"pair": "Fe–Fe", "distance_Å": 8.74, "neighbours": 2, "J_meV": 2.6}, {"pair": "Fe–Fe", "distance_Å": 9.35, "neighbours": 12, "J_meV": 0.7}]}, "ground_state": {"method": "r²SCAN", "program": "dft", "energy_above_hull_meV_per_atom": 53, "magnetic_order": "ferrimagnetic"}, "notes_on_the_results": {"notes": ["In this calculation it is a metal. The moments on Ti (0.67 μB) and Pd (0.13 μB) count as induced, and not as spins. Induced moments are by Hirshfeld's partitioning. The spins of Fe are given the atoms' own moments, by Hirshfeld's partitioning, since the DFT code's figure for the moment that turns with each is much smaller, or of the other sign. The magnons depend on that choice, and are rough.", "All of one atom's couplings add up to: Fe +117 meV. The model fades them out between 12 and 24 Å, and each sum is of the faded ones, though the chief couplings are given whole.", "In the model this order is stable against every small turn, so no spiral, canting or other order lies lower.", "Moments this small change their size as they turn, which the model leaves out, so the temperatures may be wrong by a factor of two or more.", "The magnons are from linear spin-wave theory without anisotropy, and the stiffness D of ħω = Dq² is 1050 meV Å², the geometric mean of three principal values that run from 840 to 1600. That is an exchange stiffness A of 4.8 pJ/m. The stiffness is for the crystal's own net moment, which is 1.64 times the sum of the model's spins. But the long waves depend too much on distant couplings for that to be given as a value. The higher magnons would be broadened by the electrons' spin flips. The model holds these small moments at a fixed size, so its magnons may be far off.", "The response is on a k-mesh of 833 points, with a smearing of 0.1 eV.", "A metal's distant couplings converge slowly. In our test on 142 metals of up to 16 atoms, by the force theorem, a k-mesh 1.5 times as fine, with the couplings faded out by 36 Å, changed the mean-field temperature by a median 1%. It changed those stiffnesses and magnon speeds that we would give as values by a median 3%, and one in ten by over 14%, and it reversed the order's stability against small turns in 9 of the metals."]}, "run_times": {"this_property": ["r²SCAN single point (9 atoms, 144 k-points, spin-polarised, light settings): 14 s on 4 vCPUs (Intel Xeon).", "r²SCAN single point with exchange couplings (9 atoms, 833 k-points, spin-polarised): 13 min on 8 vCPUs (Intel Xeon).", "UppASD, classical Heisenberg Monte Carlo temperature scan with the model's ground state and spin waves (1 spin and 206 couplings per cell, supercells of some thousands of spins): 3.3 min on 2 vCPUs (AMD EPYC).", "Together these used 1.9 vCPU-hours."]}}